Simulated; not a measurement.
{"material": "Si₀.₁₂₅Ge₀.₈₇₅/Si₀.₂₈₁₂₅Ge₀.₇₁₈₇₅ on Ge(001)", "family": "junctions of silicon, germanium and tin", "design": {"substrate": "Ge", "face": "001", "first": "Si0.125Ge0.875", "second": "Si0.28125Ge0.71875"}, "junction": "Si₀.₁₂₅Ge₀.₈₇₅/Si₀.₂₈₁₂₅Ge₀.₇₁₈₇₅ on Ge(001)", "substrate": "Ge", "face": "001", "method": "VASP. Each layer is strained to the substrate's lattice and relaxed in r²SCAN+rVV10. Its band edges are HSE06's, plus the shift that spin–orbit coupling gives the valence edge in r²SCAN. A superlattice of the two, relaxed in r²SCAN, lines them up. An alloy's conduction edge is the centre of its lowest unfolded valley. Its valence edge comes from the centre of its cell's three top levels, split again by the standard three-band formula, with its parents' calculated splitting under this strain and the cell's own strength of spin–orbit coupling.", "check_against_measurements": {"summary": "Against 19 measured junctions on (001), the barrier for holes missed by 0.10 eV on average, which passed narrowly. Most were measured by only one laboratory each, 17 have pure silicon as one side, and only three differ in tin, by up to 10%. The four barriers for electrons all join silicon to alloys with at most 35% germanium, so those in germanium-rich or tin alloys are unchecked, as are junctions of germanium with its tin alloys, the (110) face and the gaps.", "properties": {"barrier for holes": {"bar": "met", "least_change_taken_as_resolved": "0.2 eV"}, "barrier for electrons": {"bar": "missed, with only four measured junctions against the six needed, though those were 0.05 eV off on average", "least_change_taken_as_resolved": "0.2 eV"}}}, "limits": "The atoms are at rest and the interfaces abrupt. Each layer is taken as coherent and uniform, whether or not it could be grown so. This method's gaps are mostly too small, by up to about 0.3 eV in cubic III–V compounds, 0.5 in cubic II–VI ones and 0.9 in ZnO, so it can close a narrow gap that is really open. Against the centre of the top levels in cells of 256 atoms, in r²SCAN without spin–orbit coupling, an alloy's valence edge was mostly within 0.04 eV, but up to 0.12 too low in alloys of very unlike anions, whose highest, partly localised level lay up to 0.18 above it. The small cell also mixes the valleys, so the conduction edge can lie 0.3 eV above the cell's lowest level, and is then uncertain by about 0.1.", "definition": "A barrier is the step in energy that a carrier meets in passing from the first layer into the second, as the mean of the superlattice's two interfaces. For electrons it is the second layer's conduction edge less the first's, and for holes the first layer's valence edge less the second's.", "barriers_eV": {"HSE06": {"electrons": -0.13, "holes": 0.067}, "HSE06 with spin–orbit coupling": {"electrons": -0.13, "holes": 0.093}}, "alignment_as_calculated": "of type II, with electrons in the second layer and holes in the first, whose edges lie 0.68 eV apart, though its smaller barrier is near enough to zero for the method's error to change the type", "first_layer": {"material": "Si0.125Ge0.875", "cell": "one special quasirandom structure of 32 atoms", "unstrained_a_by_Vegards_law_A": 5.623, "mean_strain_in_plane_percent": 0.48, "strain_along_growth_axis_percent": -0.44, "mean_tensile_stress_in_plane_GPa": 0.8, "mean_bond_lengths_A": {"Ge–Ge": 2.449, "Si–Ge": 2.41, "Si–Si": 2.374}, "band_gap_eV": {"HSE06": 0.88, "HSE06 with spin–orbit coupling": 0.811}, "HSE06_valleys_above_conduction_edge_eV": {"L": [0.02, 0.0, 0.01, 0.01], "Δ": [0.16, 0.15, 0.05], "X": [0.3, 0.26, 0.2], "Γ": [0.28]}, "splitting_of_top_two_valence_bands_from_its_parents_under_this_strain_eV": 0.045, "small_cells_own_highest_level_above_the_valence_edge_eV": 0.003, "structure_before_relaxing": {"cell_A": [[7.99, 0.0, 0.0], [0.0, 7.99, 0.0], [0.0, 0.0, 11.195]], "symbols": ["Si", "Si", "Ge", "Ge", "Ge", "Ge", "Ge", "Ge", "Ge", "Ge", "Ge", "Ge", "Ge", "Ge", "Ge", "Ge", "Ge", "Ge", "Ge", "Si", "Ge", "Ge", "Ge", "Si", "Ge", "Ge", "Ge", "Ge", "Ge", "Ge", "Ge", "Ge"], "positions_A": [[0.0, 0.0, 0.7], [1.998, 0.0, 2.099], [1.998, 1.998, 3.499], [0.0, 1.998, 4.898], [0.0, 0.0, 6.297], [1.998, 0.0, 7.697], [1.998, 1.998, 9.096], [0.0, 1.998, 10.496], [0.0, 3.995, 0.7], [1.998, 3.995, 2.099], [1.998, 5.993, 3.499], [0.0, 5.993, 4.898], [0.0, 3.995, 6.297], [1.998, 3.995, 7.697], [1.998, 5.993, 9.096], [0.0, 5.993, 10.496], [3.995, 0.0, 0.7], [5.993, 0.0, 2.099], [5.993, 1.998, 3.499], [3.995, 1.998, 4.898], [3.995, 0.0, 6.297], [5.993, 0.0, 7.697], [5.993, 1.998, 9.096], [3.995, 1.998, 10.496], [3.995, 3.995, 0.7], [5.993, 3.995, 2.099], [5.993, 5.993, 3.499], [3.995, 5.993, 4.898], [3.995, 3.995, 6.297], [5.993, 3.995, 7.697], [5.993, 5.993, 9.096], [3.995, 5.993, 10.496]]}, "structure_after_relaxing": {"cell_A": [[7.99, 0.0, 0.0], [0.0, 7.99, 0.0], [0.0, 0.0, 11.196]], "symbols": ["Si", "Si", "Ge", "Ge", "Ge", "Ge", "Ge", "Ge", "Ge", "Ge", "Ge", "Ge", "Ge", "Ge", "Ge", "Ge", "Ge", "Ge", "Ge", "Si", "Ge", "Ge", "Ge", "Si", "Ge", "Ge", "Ge", "Ge", "Ge", "Ge", "Ge", "Ge"], "positions_A": [[0.027, 0.006, 0.728], [1.979, 0.009, 2.077], [2.021, 1.966, 3.492], [0.004, 1.994, 4.892], [-0.0, 0.005, 6.305], [2.007, 0.009, 7.698], [2.022, 1.993, 9.127], [0.005, 1.966, 10.526], [0.0, 3.99, 0.707], [2.006, 3.987, 2.099], [1.997, 6.024, 3.462], [0.004, 5.997, 4.892], [0.004, 3.99, 6.299], [2.002, 3.986, 7.704], [1.999, 5.996, 9.097], [0.006, 6.024, 10.526], [3.968, 0.027, 0.7], [6.013, 0.009, 2.076], [5.969, 1.992, 3.516], [3.99, 1.989, 4.885], [3.995, 0.028, 6.274], [5.983, 0.009, 7.698], [5.97, 1.988, 9.133], [3.992, 1.992, 10.504], [3.994, 3.968, 0.676], [5.984, 3.986, 2.1], [5.992, 5.998, 3.486], [3.99, 6.002, 4.884], [3.99, 3.968, 6.268], [5.987, 3.986, 7.704], [5.993, 6.001, 9.103], [3.992, 5.998, 10.503]]}}, "second_layer": {"material": "Si0.28125Ge0.71875", "cell": "one special quasirandom structure of 32 atoms", "unstrained_a_by_Vegards_law_A": 5.589, "mean_strain_in_plane_percent": 1.09, "strain_along_growth_axis_percent": -1.0, "mean_tensile_stress_in_plane_GPa": 1.8, "mean_bond_lengths_A": {"Ge–Ge": 2.452, "Si–Ge": 2.412, "Si–Si": 2.377}, "band_gap_eV": {"HSE06": 0.817, "HSE06 with spin–orbit coupling": 0.774}, "HSE06_valleys_above_conduction_edge_eV": {"Δ": [0.22, 0.21, 0.0], "X": [0.35, 0.33, 0.11], "L": [0.2, 0.21, 0.18, 0.19], "Γ": [0.74]}, "splitting_of_top_two_valence_bands_from_its_parents_under_this_strain_eV": 0.111, "small_cells_own_highest_level_above_the_valence_edge_eV": 0.004, "structure_before_relaxing": {"cell_A": [[7.99, 0.0, 0.0], [0.0, 7.99, 0.0], [0.0, 0.0, 11.065]], "symbols": ["Si", "Si", "Si", "Ge", "Ge", "Si", "Ge", "Ge", "Ge", "Ge", "Ge", "Si", "Ge", "Ge", "Ge", "Si", "Ge", "Si", "Ge", "Ge", "Ge", "Ge", "Ge", "Ge", "Si", "Ge", "Ge", "Ge", "Ge", "Ge", "Ge", "Si"], "positions_A": [[0.0, 0.0, 0.692], [1.998, 0.0, 2.075], [1.998, 1.998, 3.458], [0.0, 1.998, 4.841], [0.0, 0.0, 6.224], [1.998, 0.0, 7.607], [1.998, 1.998, 8.99], [0.0, 1.998, 10.373], [0.0, 3.995, 0.692], [1.998, 3.995, 2.075], [1.998, 5.993, 3.458], [0.0, 5.993, 4.841], [0.0, 3.995, 6.224], [1.998, 3.995, 7.607], [1.998, 5.993, 8.99], [0.0, 5.993, 10.373], [3.995, 0.0, 0.692], [5.993, 0.0, 2.075], [5.993, 1.998, 3.458], [3.995, 1.998, 4.841], [3.995, 0.0, 6.224], [5.993, 0.0, 7.607], [5.993, 1.998, 8.99], [3.995, 1.998, 10.373], [3.995, 3.995, 0.692], [5.993, 3.995, 2.075], [5.993, 5.993, 3.458], [3.995, 5.993, 4.841], [3.995, 3.995, 6.224], [5.993, 3.995, 7.607], [5.993, 5.993, 8.99], [3.995, 5.993, 10.373]]}, "structure_after_relaxing": {"cell_A": [[7.99, 0.0, 0.0], [0.0, 7.99, 0.0], [0.0, 0.0, 11.066]], "symbols": ["Si", "Si", "Si", "Ge", "Ge", "Si", "Ge", "Ge", "Ge", "Ge", "Ge", "Si", "Ge", "Ge", "Ge", "Si", "Ge", "Si", "Ge", "Ge", "Ge", "Ge", "Ge", "Ge", "Si", "Ge", "Ge", "Ge", "Ge", "Ge", "Ge", "Si"], "positions_A": [[0.003, -0.022, 0.719], [1.969, 0.013, 2.069], [1.996, 1.97, 3.413], [0.03, 1.988, 4.807], [0.031, -0.029, 6.226], [1.997, -0.013, 7.621], [1.993, 1.968, 8.979], [0.004, 1.96, 10.401], [0.01, 4.018, 0.669], [2.02, 3.979, 2.069], [1.97, 6.019, 3.446], [0.005, 6.0, 4.829], [0.005, 4.022, 6.189], [1.988, 4.009, 7.619], [1.998, 6.024, 9.033], [0.008, 6.029, 10.409], [3.992, -0.027, 0.725], [6.021, -0.011, 2.049], [5.993, 1.967, 3.418], [3.964, 1.979, 4.807], [3.964, -0.002, 6.249], [5.993, -0.009, 7.616], [5.997, 1.994, 9.002], [3.99, 2.014, 10.4], [3.986, 4.022, 0.677], [5.971, 4.008, 2.046], [6.021, 6.026, 3.452], [3.99, 6.009, 4.829], [3.99, 3.995, 6.211], [6.002, 4.005, 7.613], [5.993, 5.997, 9.056], [3.986, 5.98, 10.409]]}}, "superlattice_before_relaxing": {"cell_A": [[7.99, 0.0, 0.0], [0.0, 7.99, 0.0], [0.0, 0.0, 33.394]], "symbols": ["Si", "Si", "Ge", "Ge", "Ge", "Ge", "Ge", "Ge", "Ge", "Ge", "Ge", "Ge", "Ge", "Ge", "Ge", "Ge", "Ge", "Ge", "Ge", "Si", "Ge", "Ge", "Ge", "Si", "Ge", "Ge", "Ge", "Ge", "Ge", "Ge", "Ge", "Ge", "Si", "Si", "Ge", "Ge", "Ge", "Ge", "Ge", "Ge", "Ge", "Ge", "Ge", "Si", "Ge", "Ge", "Ge", "Ge", "Si", "Si", "Si", "Ge", "Ge", "Si", "Ge", "Ge", "Ge", "Ge", "Ge", "Si", "Ge", "Ge", "Ge", "Si", "Ge", "Si", "Ge", "Ge", "Ge", "Ge", "Ge", "Ge", "Si", "Ge", "Ge", "Ge", "Ge", "Ge", "Ge", "Si", "Si", "Si", "Si", "Ge", "Ge", "Ge", "Ge", "Si", "Ge", "Si", "Ge", "Ge", "Si", "Ge", "Ge", "Ge"], "positions_A": [[0.027, 0.006, 0.728], [1.979, 0.009, 2.077], [2.021, 1.966, 3.492], [0.004, 1.994, 4.892], [7.99, 0.005, 6.305], [2.007, 0.009, 7.698], [2.022, 1.993, 9.127], [0.005, 1.966, 10.526], [0.0, 3.99, 0.707], [2.006, 3.987, 2.099], [1.997, 6.024, 3.462], [0.004, 5.997, 4.892], [0.004, 3.99, 6.299], [2.002, 3.986, 7.704], [1.999, 5.996, 9.097], [0.006, 6.024, 10.526], [3.968, 0.027, 0.7], [6.013, 0.009, 2.076], [5.969, 1.992, 3.516], [3.99, 1.989, 4.885], [3.995, 0.028, 6.274], [5.983, 0.009, 7.698], [5.97, 1.988, 9.133], [3.992, 1.992, 10.504], [3.994, 3.968, 0.676], [5.984, 3.986, 2.1], [5.992, 5.998, 3.486], [3.99, 6.002, 4.884], [3.99, 3.968, 6.268], [5.987, 3.986, 7.704], [5.993, 6.001, 9.103], [3.992, 5.998, 10.503], [0.027, 0.006, 11.924], [1.979, 0.009, 13.274], [2.021, 1.966, 14.688], [0.004, 1.994, 16.088], [0.0, 3.99, 11.903], [2.006, 3.987, 13.296], [1.997, 6.024, 14.659], [0.004, 5.997, 16.089], [3.968, 0.027, 11.897], [6.013, 0.009, 13.273], [5.969, 1.992, 14.712], [3.99, 1.989, 16.081], [3.994, 3.968, 11.873], [5.984, 3.986, 13.296], [5.992, 5.998, 14.682], [3.99, 6.002, 16.081], [0.003, 7.968, 17.514], [1.969, 0.013, 18.863], [1.996, 1.97, 20.208], [0.03, 1.988, 21.602], [0.031, 7.961, 23.02], [1.997, 7.978, 24.416], [1.993, 1.968, 25.773], [0.004, 1.96, 27.196], [0.01, 4.018, 17.464], [2.02, 3.979, 18.864], [1.97, 6.019, 20.24], [0.005, 6.0, 21.624], [0.005, 4.022, 22.983], [1.988, 4.009, 24.414], [1.998, 6.024, 25.828], [0.008, 6.029, 27.203], [3.992, 7.964, 17.52], [6.021, 7.98, 18.843], [5.993, 1.967, 20.212], [3.964, 1.979, 21.602], [3.964, 7.988, 23.044], [5.993, 7.981, 24.41], [5.997, 1.994, 25.796], [3.99, 2.014, 27.195], [3.986, 4.022, 17.472], [5.971, 4.008, 18.841], [6.021, 6.026, 20.247], [3.99, 6.009, 21.623], [3.99, 3.995, 23.006], [6.002, 4.005, 24.407], [5.993, 5.997, 25.851], [3.986, 5.98, 27.204], [0.003, 7.968, 28.58], [1.969, 0.013, 29.93], [1.996, 1.97, 31.274], [0.03, 1.988, 32.668], [0.01, 4.018, 28.53], [2.02, 3.979, 29.93], [1.97, 6.019, 31.306], [0.005, 6.0, 32.69], [3.992, 7.964, 28.586], [6.021, 7.98, 29.909], [5.993, 1.967, 31.279], [3.964, 1.979, 32.668], [3.986, 4.022, 28.538], [5.971, 4.008, 29.907], [6.021, 6.026, 31.313], [3.99, 6.009, 32.689]]}, "superlattice_after_relaxing": {"cell_A": [[7.99, 0.0, 0.0], [0.0, 7.99, 0.0], [0.0, 0.0, 33.394]], "symbols": ["Si", "Si", "Ge", "Ge", "Ge", "Ge", "Ge", "Ge", "Ge", "Ge", "Ge", "Ge", "Ge", "Ge", "Ge", "Ge", "Ge", "Ge", "Ge", "Si", "Ge", "Ge", "Ge", "Si", "Ge", "Ge", "Ge", "Ge", "Ge", "Ge", "Ge", "Ge", "Si", "Si", "Ge", "Ge", "Ge", "Ge", "Ge", "Ge", "Ge", "Ge", "Ge", "Si", "Ge", "Ge", "Ge", "Ge", "Si", "Si", "Si", "Ge", "Ge", "Si", "Ge", "Ge", "Ge", "Ge", "Ge", "Si", "Ge", "Ge", "Ge", "Si", "Ge", "Si", "Ge", "Ge", "Ge", "Ge", "Ge", "Ge", "Si", "Ge", "Ge", "Ge", "Ge", "Ge", "Ge", "Si", "Si", "Si", "Si", "Ge", "Ge", "Ge", "Ge", "Si", "Ge", "Si", "Ge", "Ge", "Si", "Ge", "Ge", "Ge"], "positions_A": [[0.032, -0.012, 0.696], [1.968, 0.003, 2.077], [2.015, 1.969, 3.479], [0.004, 1.997, 4.888], [7.989, 0.007, 6.304], [2.009, 0.01, 7.697], [2.023, 1.995, 9.132], [0.005, 1.966, 10.533], [0.006, 4.009, 0.663], [1.999, 3.993, 2.083], [1.99, 6.021, 3.462], [0.001, 5.994, 4.895], [0.003, 3.989, 6.301], [2.003, 3.985, 7.703], [2.0, 5.996, 9.098], [0.006, 6.025, 10.532], [3.963, 0.008, 0.724], [6.024, 0.01, 2.066], [5.974, 1.995, 3.501], [3.991, 1.991, 4.87], [3.996, 0.029, 6.265], [5.981, 0.011, 7.698], [5.968, 1.99, 9.138], [3.992, 1.996, 10.511], [3.989, 3.986, 0.663], [5.991, 3.985, 2.073], [5.999, 5.994, 3.472], [3.993, 6.0, 4.873], [3.992, 3.967, 6.262], [5.987, 3.985, 7.705], [5.992, 6.001, 9.105], [3.992, 5.994, 10.509], [0.026, 0.006, 11.935], [1.986, 0.01, 13.277], [2.023, 1.957, 14.703], [0.004, 1.956, 16.105], [-0.0, 3.991, 11.914], [2.001, 3.985, 13.314], [2.0, 6.033, 14.667], [0.011, 6.036, 16.103], [3.968, 0.028, 11.896], [6.005, 0.008, 13.28], [5.967, 1.983, 14.728], [3.99, 2.002, 16.106], [3.995, 3.968, 11.892], [5.989, 3.987, 13.32], [5.989, 6.006, 14.704], [3.982, 5.987, 16.106], [0.005, 7.996, 17.514], [1.971, 0.027, 18.856], [1.996, 1.97, 20.212], [0.03, 1.989, 21.601], [0.031, 7.956, 23.013], [1.997, 7.974, 24.414], [1.993, 1.968, 25.772], [0.004, 1.96, 27.198], [0.01, 3.991, 17.458], [2.026, 3.964, 18.848], [1.975, 6.018, 20.216], [0.005, 5.999, 21.601], [0.004, 4.027, 22.976], [1.988, 4.011, 24.41], [1.999, 6.024, 25.83], [0.008, 6.029, 27.204], [3.99, 8.018, 17.505], [6.019, 7.992, 18.832], [5.993, 1.966, 20.214], [3.964, 1.978, 21.602], [3.963, 7.985, 23.04], [5.992, 7.978, 24.408], [5.997, 1.995, 25.795], [3.99, 2.016, 27.201], [3.985, 3.968, 17.437], [5.964, 3.994, 18.822], [6.015, 6.024, 20.221], [3.99, 6.008, 21.611], [3.99, 3.997, 23.002], [6.002, 4.008, 24.404], [5.992, 5.996, 25.854], [3.986, 5.978, 27.209], [0.004, 7.965, 28.579], [1.966, 0.011, 29.93], [1.992, 1.964, 31.273], [0.034, 1.962, 32.681], [0.01, 4.021, 28.533], [2.015, 3.983, 29.943], [1.963, 6.028, 31.323], [0.007, 6.028, 32.732], [3.992, 7.961, 28.591], [6.025, 7.977, 29.91], [6.0, 1.961, 31.279], [3.964, 1.973, 32.655], [3.987, 4.025, 28.552], [5.977, 4.012, 29.92], [6.029, 6.034, 31.33], [3.991, 6.016, 32.697]]}, "run_times": ["r²SCAN+rVV10 relaxation of a strained layer in VASP, 2 runs (32 atoms): 1,591 to 2,855 s each on 16 vCPUs (AMD EPYC).", "r²SCAN and HSE06 levels of a strained layer in VASP, 2 runs (32 atoms): 1,991 to 2,875 s each on 16 vCPUs (AMD EPYC, Intel Xeon).", "r²SCAN levels of a strained layer, without and with spin–orbit coupling, in VASP, 2 runs (32 atoms): 565 to 1,205 s each on 16 vCPUs (AMD EPYC).", "r²SCAN relaxation of the superlattice in VASP (96 atoms): 6,045 s on 60 vCPUs (AMD EPYC)."]}